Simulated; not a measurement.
{"formula": "ZrOsGe", "space_group": "P-62m", "property": "surface energy and work function", "of": {"face": "(0 0 0 1)", "terminations": ["Zr3Ge, with Os3Ge2 at 1.91 Å beneath it as cut", "Os3Ge2, with Zr3Ge at 1.91 Å beneath it as cut"]}, "method": {"name": "r²SCAN on a slab", "program": "dft", "known_error": "In our r²SCAN tests, work functions were 0.2 eV too low on average and up to 0.7 (37 faces of 16 crystals), and five elements' mean surface energies within 21% of measurement; compounds' are untested."}, "notes": ["The surface stress is rough: in our test on one face of a metal, it went from 0.8 to 1.9 N/m with the mesh and the thickness.", "The cut breaks 23.0 Zr–Os (2.97 to 3.10 Å), 15.3 Zr–Ge (2.78 Å) and 7.7 Os–Ge (2.52 Å) bonds per nm², for the two new faces together.", "The slab's two sides differ, so its energy and stress are their means, and any pair of numbers is in the order of the terminations.", "The slab is bare and stoichiometric. A learned potential (PET-OMat) chose its cut and starting positions, from which r²SCAN relaxed it, with its middle held. A reconstruction may have been missed, and no other thickness was tried.", "The values leave out spin–orbit coupling.", "The remaining notes are on the crystal's structure and ground state.", "A real form can lie above another if it is made at high pressure or temperature. DFT can also misrank two forms, as r²SCAN puts rutile above anatase, and hcp Co above bcc."], "values": {"mean_surface_energy_J_per_m2": 2.44, "work_function_eV": [3.77, 4.97], "mean_tensile_surface_stress_averaged_over_directions_N_per_m": 1.2, "outer_atoms_move_out_from_slab_middle_A": [{"Zr": -0.14, "Ge": 0.28}, {"Os": -0.33, "Ge": 0.28}]}, "structure": {"cell": {"a": 6.729, "c": 3.814}, "sites": [["Zr", "3f", 0.4162, 0, 0], ["Os", "3g", 0.7553, 0, 0.5], ["Ge", "1a", 0, 0, 0], ["Ge", "2d", "1/3", "2/3", 0.5]], "relaxed_in": "r²SCAN", "starting_structure": "a calculated one from the Materials Project", "slab": {"atoms": 27, "thickness_A": 11.4, "surface_cell": {"a": 6.73, "b": 6.73, "gamma": 120.0}}}, "ground_state": {"method": "r²SCAN", "program": "dft", "energy_above_hull_meV_per_atom": 21, "magnetic_order": "none"}, "notes_on_the_results": {"notes": ["The remaining notes are on the crystal's structure and ground state.", "The crystal lies 21 meV per atom above another structure of this formula, one built by analogy with a form of ZrRuGe, in space group Ima2."]}, "run_times": {"this_property": ["The learned potential PET-OMat, first guess at the structure, which DFT may not use (9 atoms): 10 s on 4 vCPUs (AMD EPYC).", "The learned potential PET-OMat, screening and relaxations of candidate slabs, 3 runs (at most 112 atoms): from 37 s (1 face) to 4.2 min (11 faces) on 16 vCPUs (AMD EPYC), summing to 6.5 min.", "r²SCAN relaxation in a fixed cell, 3 runs (cell with vacuum): from 36 s (27 atoms, 36 k-points, 6 steps) to 67 s (27 atoms, 60 k-points, 6 steps) on 16 vCPUs, summing to 2.7 min.", "r²SCAN single point, 4 runs: from 35 s (9 atoms, 1,377 k-points) to 4.3 min (45 atoms, 49 k-points, cell with vacuum) on 4 vCPUs (Intel Xeon), summing to 10 min.", "r²SCAN single point, 2 runs (27 atoms, cell with vacuum): 13 s (81 k-points) and 72 s (135 k-points) on 16 vCPUs.", "Together these used 3.5 vCPU-hours.", "These runs were for 3 cuts of its faces together."]}}